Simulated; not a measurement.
{"material": "amorphous SiO₂/largely crystalline HfO₂ with an oxide layer of 50% Al and 50% W", "family": "dipole layers between amorphous silica and largely crystalline hafnia", "design": {"dopant": "Al", "codopant": "W", "share": 50}, "added_cations_1e14_per_cm2": {"Al": 3.63, "W": 3.63}, "method": "Learned potentials made this structure. NEP89 quenched the two films, and PET-MAD relaxed them, and then, with every mass set to 25 u, melted the middle of the stack at 5000 K, held it at 3200 K for 4.5 ps, cooled it to 1400 K in 9 ps and then to 100 K, and relaxed it. r²SCAN at 500 eV (PAW, Γ point, dipole correction) then relaxed it for up to 12 steps, towards 0.12 eV/Å. Atoms tagged 0 stayed where the potentials put them, and those tagged 2 moved as one body. The undoped stacks' and crystalline oxides' values were calculated beforehand in the DFT code, with the same PAW files. A threshold shift is the vacuum step of a blank, which is the same stack with a layer of HfO₂, less this stack's.", "check_against_measurements": "This method missed its check: for six elements, differences between mean shifts were 0.32 V off, where 0.25 was allowed and predicting no change gives 0.44. That supports a large change's direction, and not its size. The other quantities are unchecked. Measured with Al alone, in other stacks: +40 mV for each 10¹⁴/cm² (Suarez-Segovia et al., IEEE Electron Device Letters), and +0.12 V for 0.56 nm of its oxide (Zheng et al., IEEE Transactions on Electron Devices, 2022). No measured shift was compared for W.", "limits": "There is no silicon channel, gate metal or fixed charge, and the layer was put at the interface by hand. The potentials have no explicit long-range electrostatics. PET-MAD's energies favour large dipoles more than r²SCAN's do, so it probably exaggerates differences between layers. The slab's free faces can set its gap. The melt's height is fixed by an assumed volume for each oxide, which the added thickness mostly repeats.", "note": "This is one small glass. Its step scatters from glass to glass by 0.6 to 1.2 V, depending on the layer, so only the mean of many is a prediction. A state's shares are as the DFT code divides it among the atoms, and another division would give other shares.", "zero_of_the_shifts": "The blank only adds HfO₂ to HfO₂, which should shift nothing, yet its vacuum step lies 0.26 ± 0.05 V from that of the stack with no layer, for an unknown cause. So the zero of these shifts is unsure by about that much, and those from the blank were mostly more negative than the measured ones.", "threshold_shift_of_all_cells_V": {"mean": 0.095, "standard_error": 0.073, "cells": 124, "mean_from_the_stack_with_no_layer": 0.362}, "r2SCAN": {"vacuum_step_hafnia_less_silica_eV": -2.479, "slab_gap_eV": 2.328, "highest_filled_state_shares": {"O": 0.96, "Si": 0.03, "Hf": 0.0, "W": 0.0, "Al": 0.01}, "lowest_empty_state_shares": {"O": 0.37, "Si": 0.0, "Hf": 0.05, "W": 0.58, "Al": 0.0}, "threshold_shift_V": 1.452, "largest_force_left_eV_per_angstrom": 0.085, "dopants": {"Al": {"effective_coordination_number": 4.57, "oxygen_bond_angstrom": 1.839, "share_of_its_oxygens_on_Si": 0.6, "share_of_its_oxygens_on_Hf": 0.13}, "W": {"effective_coordination_number": 4.92, "oxygen_bond_angstrom": 1.864, "share_of_its_oxygens_on_Si": 0.15, "share_of_its_oxygens_on_Hf": 0.55}}, "Si_O_Si_bridges": 43, "oxygens_on_one_Si": 10, "O_O_bonds": 0}, "structure_from_the_learned_potentials": {"cell_angstrom": [10.5, 10.5, 29.0], "elements": "O Si O Si O O O O O O Si O Si O O O O Si O Si O O O Si O O Si O O O O Si Si Si O O Si O Si O O O O O O O Si Si Si O Si O Si Si O Si O O O O Si O Si Si O O O O O O Si O O Hf O O O O O O O Hf O O Hf O O Hf Hf Hf Hf O O O O O Hf O O O O O Hf O Hf Hf Hf O Hf O Hf Hf O O O Hf O Hf Hf O O O O Hf O O O O O O Hf O O Hf O O Hf O O Hf Hf O O O O O W O O Al O O Al O W O O O O O O Al O O W Al W O O O", "tags": "10001100010110110101101110011001111100011100111000100111100001000000010011211212221112221112221121211221212112211211211221221222211222112112221111111111111111111111111111", "positions_angstrom": [[2.137, 10.31, 12.476], [8.499, 0.38, 6.224], [6.005, 5.307, 7.816], [9.253, 5.872, 6.759], [4.946, 0.13, 11.82], [6.838, 4.098, 9.889], [2.183, 1.842, 8.005], [8.112, 10.235, 7.667], [0.698, 2.908, 6.084], [6.473, 8.94, 9.131], [9.8, 2.844, 6.931], [8.834, 5.552, 10.446], [0.969, 1.966, 9.161], [5.594, 0.103, 7.198], [0.804, 3.329, 10.066], [5.624, 2.624, 11.808], [1.512, 9.627, 7.673], [7.277, 8.258, 10.348], [10.091, 1.973, 8.268], [9.496, 6.753, 9.572], [4.326, 4.001, 9.518], [7.318, 10.379, 5.212], [6.417, 0.941, 9.656], [3.625, 4.636, 10.834], [7.33, 9.099, 11.711], [7.854, 5.862, 5.927], [1.434, 7.113, 5.91], [9.927, 10.303, 12.042], [2.548, 8.339, 9.681], [1.994, 0.681, 5.644], [9.397, 4.352, 7.298], [8.362, 10.163, 12.441], [0.875, 0.563, 11.821], [1.059, 3.53, 11.701], [8.278, 9.651, 13.973], [1.228, 7.464, 11.993], [5.011, 2.874, 6.009], [5.503, 6.865, 5.709], [4.252, 7.87, 5.717], [6.558, 6.806, 10.589], [0.55, 6.588, 9.696], [1.087, 0.731, 10.194], [9.069, 6.907, 8.022], [4.816, 9.271, 5.001], [8.876, 8.132, 10.111], [2.894, 5.972, 10.411], [7.29, 5.33, 10.883], [2.5, 8.381, 8.065], [2.096, 2.129, 6.4], [8.59, 2.023, 6.202], [1.802, 7.143, 10.546], [5.71, 4.23, 5.428], [5.738, 3.947, 8.692], [8.155, 8.101, 14.51], [6.97, 5.2, 12.475], [6.11, 1.1, 11.3], [1.023, 6.934, 14.591], [1.685, 7.072, 7.529], [0.053, 6.23, 5.791], [9.991, 10.393, 5.918], [1.025, 9.971, 6.143], [4.617, 5.117, 12.055], [6.66, 10.376, 8.379], [6.28, 5.552, 6.215], [3.852, 8.416, 7.183], [5.303, 1.534, 5.127], [3.381, 3.003, 5.975], [5.571, 2.79, 7.554], [1.128, 8.597, 5.315], [6.563, 7.609, 14.344], [5.718, 0.02, 5.574], [2.946, 6.941, 5.224], [5.4, 8.844, 16.578], [8.375, 9.185, 17.861], [6.562, 9.082, 22.179], [1.326, 5.132, 20.396], [2.857, 9.437, 18.751], [6.559, 3.835, 22.181], [8.435, 8.311, 16.13], [8.312, 3.509, 23.992], [8.312, 8.76, 23.992], [4.81, 4.95, 22.474], [5.222, 5.192, 14.357], [1.232, 10.412, 20.29], [10.083, 1.246, 19.795], [10.06, 9.083, 22.176], [1.318, 1.067, 23.939], [8.31, 10.198, 22.466], [1.259, 3.578, 17.834], [3.148, 0.922, 19.726], [8.444, 3.93, 18.662], [10.064, 1.109, 21.985], [4.812, 1.067, 23.938], [3.058, 3.836, 22.181], [6.818, 2.578, 18.206], [10.234, 10.244, 18.317], [4.812, 10.197, 22.467], [4.588, 7.484, 19.427], [1.309, 3.507, 23.999], [8.41, 0.014, 20.299], [9.761, 7.913, 18.795], [6.561, 6.359, 21.99], [3.06, 7.613, 23.571], [8.339, 5.459, 20.251], [3.06, 2.36, 23.566], [4.958, 3.777, 18.536], [10.061, 2.363, 23.567], [4.043, 2.671, 14.116], [2.989, 6.202, 19.823], [1.306, 8.76, 23.993], [1.311, 4.948, 22.474], [10.242, 6.314, 19.898], [6.774, 10.456, 18.315], [3.063, 1.113, 21.979], [8.367, 2.565, 20.177], [5.09, 9.247, 18.395], [4.806, 3.507, 23.995], [6.379, 6.472, 19.86], [3.679, 1.43, 15.912], [10.064, 3.832, 22.18], [8.304, 1.07, 23.936], [1.687, 2.272, 19.395], [1.317, 6.32, 23.943], [1.31, 10.199, 22.466], [4.033, 0.722, 17.767], [3.065, 6.363, 21.987], [3.059, 9.088, 22.184], [10.06, 6.359, 21.989], [8.313, 6.319, 23.945], [8.224, 3.864, 16.512], [6.717, 1.229, 19.872], [6.559, 1.11, 21.98], [4.812, 8.757, 23.992], [6.562, 7.611, 23.571], [2.064, 2.341, 16.483], [9.955, 2.529, 18.202], [10.061, 7.615, 23.568], [10.156, 5.01, 18.371], [4.784, 5.117, 20.329], [6.559, 2.362, 23.564], [8.313, 4.949, 22.472], [4.811, 6.316, 23.949], [4.771, 2.342, 19.853], [6.536, 5.079, 18.427], [6.686, 2.887, 14.368], [3.114, 4.549, 18.458], [7.029, 2.597, 16.173], [5.086, 2.875, 16.526], [9.123, 7.13, 13.651], [0.185, 6.498, 13.046], [4.022, 10.227, 14.672], [7.79, 1.064, 16.16], [4.821, 8.493, 14.978], [1.06, 8.621, 16.832], [5.282, 3.671, 13.344], [1.276, 7.801, 20.316], [7.032, 8.044, 18.874], [3.498, 7.33, 15.741], [0.428, 4.82, 12.442], [4.938, 10.355, 20.308], [4.44, 8.08, 13.222], [3.782, 9.824, 12.85], [1.59, 5.197, 16.464], [0.694, 2.1, 12.406], [1.823, 6.952, 16.161], [5.652, 6.526, 13.142], [1.103, 8.867, 18.763], [2.704, 3.597, 11.653], [7.551, 1.03, 12.091], [1.891, 7.002, 18.242]]}, "structure_after_r2SCAN": {"cell_angstrom": [10.5, 10.5, 29.0], "elements": "O Si O Si O O O O O O Si O Si O O O O Si O Si O O O Si O O Si O O O O Si Si Si O O Si O Si O O O O O O O Si Si Si O Si O Si Si O Si O O O O Si O Si Si O O O O O O Si O O Hf O O O O O O O Hf O O Hf O O Hf Hf Hf Hf O O O O O Hf O O O O O Hf O Hf Hf Hf O Hf O Hf Hf O O O Hf O Hf Hf O O O O Hf O O O O O O Hf O O Hf O O Hf O O Hf Hf O O O O O W O O Al O O Al O W O O O O O O Al O O W Al W O O O", "tags": "10001100010110110101101110011001111100011100111000100111100001000000010011211212221112221112221121211221212112211211211221221222211222112112221111111111111111111111111111", "positions_angstrom": [[2.326, 10.152, 12.323], [8.499, 0.38, 6.224], [6.005, 5.307, 7.816], [9.253, 5.872, 6.759], [5.089, 0.125, 11.691], [6.937, 4.075, 9.775], [2.183, 1.842, 8.005], [8.112, 10.235, 7.667], [0.698, 2.908, 6.084], [6.493, 8.904, 9.142], [9.8, 2.844, 6.931], [8.978, 5.495, 10.318], [0.987, 1.913, 9.134], [5.594, 0.103, 7.198], [0.935, 3.244, 10.079], [5.838, 2.623, 11.633], [1.512, 9.627, 7.673], [7.337, 8.249, 10.346], [10.091, 1.973, 8.268], [9.593, 6.768, 9.536], [4.351, 3.914, 9.503], [7.318, 10.379, 5.212], [6.559, 0.948, 9.617], [3.741, 4.588, 10.832], [7.404, 9.129, 11.665], [7.854, 5.862, 5.927], [1.434, 7.113, 5.91], [10.077, 10.217, 11.97], [2.645, 8.319, 9.677], [1.994, 0.681, 5.644], [9.397, 4.352, 7.298], [8.52, 10.108, 12.381], [1.041, 0.436, 11.743], [1.224, 3.395, 11.695], [8.507, 9.479, 13.865], [1.502, 7.328, 12.048], [5.011, 2.874, 6.009], [5.503, 6.865, 5.709], [4.252, 7.87, 5.717], [6.701, 6.759, 10.808], [0.639, 6.654, 9.729], [1.14, 0.646, 10.119], [9.069, 6.907, 8.022], [4.816, 9.271, 5.001], [8.925, 8.103, 10.112], [3.004, 5.906, 10.352], [7.483, 5.207, 10.791], [2.5, 8.381, 8.065], [2.096, 2.129, 6.4], [8.59, 2.023, 6.202], [1.953, 7.102, 10.543], [5.71, 4.23, 5.428], [5.738, 3.947, 8.692], [8.446, 7.909, 14.307], [7.267, 4.941, 12.359], [6.277, 1.083, 11.245], [1.25, 6.431, 14.586], [1.685, 7.072, 7.529], [0.053, 6.23, 5.791], [9.991, 10.393, 5.918], [1.025, 9.971, 6.143], [4.897, 5.059, 11.875], [6.66, 10.376, 8.379], [6.28, 5.552, 6.215], [3.852, 8.416, 7.183], [5.303, 1.534, 5.127], [3.381, 3.003, 5.975], [5.571, 2.79, 7.554], [1.128, 8.597, 5.315], [6.866, 7.435, 14.028], [5.718, 0.02, 5.574], [2.946, 6.941, 5.224], [5.84, 8.509, 16.227], [9.24, 8.73, 17.668], [7.501, 8.501, 21.82], [2.231, 4.554, 20.028], [3.757, 8.896, 18.384], [7.499, 3.254, 21.821], [8.906, 7.995, 15.902], [9.252, 2.928, 23.632], [9.251, 8.18, 23.633], [5.749, 4.369, 22.114], [5.503, 5.173, 14.124], [2.15, 9.856, 19.954], [11.018, 0.76, 19.457], [11.0, 8.502, 21.816], [2.258, 0.486, 23.579], [9.25, 9.617, 22.106], [2.129, 3.151, 17.581], [4.051, 0.434, 19.394], [9.339, 3.416, 18.315], [11.003, 0.528, 21.625], [5.752, 0.486, 23.579], [3.998, 3.255, 21.822], [7.695, 2.104, 17.874], [11.138, 9.784, 18.012], [5.752, 9.616, 22.107], [5.47, 6.908, 19.028], [2.248, 2.926, 23.64], [9.304, -0.563, 19.907], [10.634, 7.454, 18.586], [7.5, 5.778, 21.63], [4.0, 7.032, 23.211], [9.259, 4.926, 19.896], [4.0, 1.779, 23.206], [5.848, 3.252, 18.296], [11.001, 1.782, 23.207], [4.658, 2.508, 14.06], [3.88, 5.692, 19.471], [2.246, 8.179, 23.634], [2.25, 4.367, 22.114], [11.178, 5.796, 19.538], [7.642, 9.982, 17.91], [4.003, 0.532, 21.619], [9.261, 2.017, 19.846], [5.969, 8.711, 18.075], [5.746, 2.926, 23.635], [7.285, 5.935, 19.513], [4.388, 1.108, 15.64], [11.004, 3.251, 21.82], [9.243, 0.489, 23.577], [2.539, 1.755, 19.137], [2.256, 5.739, 23.583], [2.249, 9.618, 22.106], [4.813, 0.418, 17.518], [4.005, 5.782, 21.627], [3.999, 8.507, 21.824], [11.0, 5.778, 21.63], [9.252, 5.738, 23.585], [9.112, 3.472, 16.215], [7.621, 0.718, 19.508], [7.499, 0.529, 21.621], [5.752, 8.176, 23.633], [7.501, 7.03, 23.211], [2.744, 1.873, 16.221], [10.849, 2.058, 17.903], [11.001, 7.034, 23.209], [11.026, 4.55, 17.98], [5.705, 4.598, 20.01], [7.498, 1.781, 23.204], [9.252, 4.368, 22.112], [5.751, 5.736, 23.589], [5.717, 1.823, 19.635], [7.41, 4.58, 18.089], [7.275, 2.949, 14.113], [4.012, 4.031, 18.168], [7.757, 2.379, 15.812], [5.865, 2.527, 16.299], [9.388, 6.976, 13.415], [0.433, 6.297, 12.988], [4.423, 9.963, 14.415], [8.358, 0.815, 15.576], [5.236, 8.267, 14.611], [1.847, 8.158, 16.589], [5.754, 3.647, 13.221], [2.252, 7.248, 20.011], [7.85, 7.563, 18.567], [3.984, 6.998, 15.234], [0.525, 4.646, 12.404], [5.844, 9.805, 19.949], [4.741, 7.958, 12.851], [3.992, 9.66, 12.62], [2.539, 4.653, 16.114], [0.912, 1.95, 12.384], [2.458, 6.427, 15.869], [5.894, 6.469, 12.709], [1.997, 8.381, 18.462], [2.856, 3.582, 11.718], [7.707, 0.99, 12.084], [2.619, 6.436, 17.918]]}, "run_times": ["melt and quench of 2 cells with the learned potential PET-MAD, 64 runs (170 atoms): 2,884 to 5,459 s each on 4 vCPUs (AMD EPYC).", "r²SCAN relaxation, 127 runs (170 atoms): 126 to 1,342 s each on 16 vCPUs (AMD EPYC, Intel Xeon).", "HSE06 single point, 4 runs (170 atoms): 478 to 1,537 s each on 16 vCPUs (AMD EPYC, Intel Xeon)."]}